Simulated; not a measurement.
{"formula": "Sr4SnSe5", "space_group": "I4", "property": "infrared spectrum", "method": {"name": "r²SCAN+rVV10, from the harmonic vibrations at Γ and the Born charges, with the response to a field in r²SCAN", "program": "dft", "known_error": "In our tests of r²SCAN on 200 measured infrared and Raman lines of 41 crystals, half of the frequencies were within 1.6% and nine in ten within 7%, soft ones worst, but no intensity was compared with a measurement."}, "notes": ["By symmetry, the optical modes are 6B, seen in Raman spectra alone; and 7A + 7E, seen in both Raman and infrared spectra.", "Only a few kinds of bond are examined in naming a mode's motion, so it may also stretch others.", "The lines are at their harmonic, transverse frequencies. Stability away from Γ wasn't calculated. Intensities are areas, averaged over directions and for a mole of the formula as it's written. A relative one has the largest as 100, and is null where symmetry forbids the line. Brackets give the direction of the field that is absorbed. Only the main shares of the kinetic energy are given.", "The values leave out spin–orbit coupling.", "The remaining notes are on the crystal's structure and ground state.", "The gap in r²SCAN+rVV10 is typically 20 to 30% too narrow, by our tests."], "structure": {"cell": {"a": 9.817, "c": 6.231}, "sites": [["Sr", "8c", 0.1011, 0.2995, 0], ["Sn", "2a", 0, 0, 0.4824], ["Se", "2a", 0, 0, 0.0397], ["Se", "8c", 0.0993, 0.2984, 0.4988]], "relaxed_in": "r²SCAN+rVV10", "starting_structure": "a calculated one from the Alexandria database"}, "values": {"infrared_active_lines": 14, "strongest_line_cm-1": 145, "its_intensity_km_per_mol": 557, "total_intensity_km_per_mol": 2372, "highest_polar_longitudinal_frequency_cm-1": 201, "lines": [{"frequency_cm-1": 61, "symmetry": "E (⊥ c)", "relative_intensity": 72, "raman_active": true, "kinetic_energy": "Sn 68%, Se 20%", "motion": "stretches Sn–Se antisymmetrically"}, {"frequency_cm-1": 63, "symmetry": "A (∥ c)", "relative_intensity": 4, "raman_active": true, "kinetic_energy": "Se 50%, Sn 36%", "motion": "bends SnSe₅ groups"}, {"frequency_cm-1": 79, "symmetry": "B", "relative_intensity": null, "raman_active": true, "kinetic_energy": "Sr 56%, Se 44%"}, {"frequency_cm-1": 80, "symmetry": "E (⊥ c)", "relative_intensity": 4, "raman_active": true, "kinetic_energy": "Sr 53%, Se 47%"}, {"frequency_cm-1": 98, "symmetry": "A (∥ c)", "relative_intensity": 4, "raman_active": true, "kinetic_energy": "Sr 65%, Se 32%"}, {"frequency_cm-1": 99, "symmetry": "B", "relative_intensity": null, "raman_active": true, "kinetic_energy": "Sr 73%, Se 27%"}, {"frequency_cm-1": 103, "symmetry": "E (⊥ c)", "relative_intensity": 32, "raman_active": true, "kinetic_energy": "Se 68%, Sr 20%", "motion": "bends SnSe₅ groups"}, {"frequency_cm-1": 107, "symmetry": "A (∥ c)", "relative_intensity": 8, "raman_active": true, "kinetic_energy": "Se 61%, Sr 32%"}, {"frequency_cm-1": 111, "symmetry": "B", "relative_intensity": null, "raman_active": true, "kinetic_energy": "Se 76%, Sr 24%", "motion": "stretches Sn–Se antisymmetrically"}, {"frequency_cm-1": 116, "symmetry": "E (⊥ c)", "relative_intensity": 36, "raman_active": true, "kinetic_energy": "Sr 52%, Se 45%"}, {"frequency_cm-1": 128, "symmetry": "A (∥ c)", "relative_intensity": 17, "raman_active": true, "kinetic_energy": "Se 45%, Sn 35%, Sr 20%", "motion": "stretches Sn–Se antisymmetrically"}, {"frequency_cm-1": 137, "symmetry": "A (∥ c)", "relative_intensity": 2, "raman_active": true, "kinetic_energy": "Se 65%, Sr 33%", "motion": "stretches Sn–Se symmetrically"}, {"frequency_cm-1": 139, "symmetry": "B", "relative_intensity": null, "raman_active": true, "kinetic_energy": "Sr 68%, Se 32%"}, {"frequency_cm-1": 145, "symmetry": "E (⊥ c)", "relative_intensity": 46, "raman_active": true, "kinetic_energy": "Se 58%, Sr 40%"}, {"frequency_cm-1": 145, "symmetry": "A (∥ c)", "relative_intensity": 100, "raman_active": true, "kinetic_energy": "Se 55%, Sr 44%"}, {"frequency_cm-1": 149, "symmetry": "E (⊥ c)", "relative_intensity": 65, "raman_active": true, "kinetic_energy": "Se 56%, Sr 44%"}, {"frequency_cm-1": 151, "symmetry": "B", "relative_intensity": null, "raman_active": true, "kinetic_energy": "Se 57%, Sr 43%", "motion": "bends SnSe₅ groups"}, {"frequency_cm-1": 152, "symmetry": "B", "relative_intensity": null, "raman_active": true, "kinetic_energy": "Se 64%, Sr 36%", "motion": "bends SnSe₅ groups"}, {"frequency_cm-1": 152, "symmetry": "A (∥ c)", "relative_intensity": 1, "raman_active": true, "kinetic_energy": "Sr 51%, Se 47%"}, {"frequency_cm-1": 153, "symmetry": "E (⊥ c)", "relative_intensity": 36, "raman_active": true, "kinetic_energy": "Se 60%, Sr 39%"}]}, "ground_state": {"method": "r²SCAN+rVV10", "program": "dft", "energy_above_hull_meV_per_atom": 20, "magnetic_order": "none"}, "notes_on_the_results": {"notes": ["The Born charges, as means over directions and each element's atoms, are 2.36 for Sr, 3.55 for Sn and −2.59 for Se. A line's dipole needn't follow from the mean Born charges, since their principal values run from −3.94 to −2.04 for Se."]}, "run_times": {"this_property": ["r²SCAN+rVV10 finite-difference Γ-point phonons with their ground state (10 atoms, 45 k-points): 51 s on 16 vCPUs (AMD EPYC).", "r²SCAN DFPT permittivity and Born charges with their ground state (10 atoms, 45 k-points, 6×6×6 k-mesh for the density and further k-points of its own for the field's response): 90 s on 16 vCPUs (AMD EPYC).", "Together these used 38 vCPU-minutes."]}}